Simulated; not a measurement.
{"formula": "Sr2InSbO6", "space_group": "C2/m", "property": "band gap under pressure", "method": {"name": "r²SCAN, from cells of slightly less and more volume with the shape and atoms relaxed, at 0 K", "program": "dft", "known_error": "In our tests of r²SCAN on nine mostly stiff crystals without moments, the gap's dE/d ln V was on average 1.0 eV from the measured one and its dE/dP 7 meV per GPa, though a soft crystal's error per GPa can be many times that."}, "notes": ["The slopes leave out spin–orbit coupling, which can change them.", "The remaining notes are on the crystal's structure and ground state.", "The gap in r²SCAN is typically 20 to 30% too narrow, by our tests."], "structure": {"cell": {"a": 9.905, "b": 5.73, "c": 5.787, "beta": 125.36}, "sites": [["Sr", "4i", 0.249, 0, 0.741], ["In", "2a", 0, 0, 0], ["Sb", "2d", 0, 0.5, 0.5], ["O", "4i", 0.2608, 0, 0.1845], ["O", "8j", 0.0422, 0.258, 0.3039]], "relaxed_in": "r²SCAN", "starting_structure": "a calculated one from the Alexandria database"}, "values": {"gap_slope_with_pressure_meV_per_GPa": 67.2, "gap_slope_with_log_volume_eV": -10.3, "least_direct_gap_slope_with_log_volume_eV": -10.2, "hydrostatic_bulk_modulus_GPa": 153}, "ground_state": {"method": "r²SCAN", "program": "dft", "energy_above_hull_meV_per_atom": 0, "band_gap_eV": 2.57, "band_gap_with_spin_orbit_eV": 2.58, "magnetic_order": "none"}, "notes_on_the_results": {"notes": ["With 2% less and more volume (steps of 0.02 in ln V), and the shape and atoms relaxed, the pressure changes by +3.20 and −2.92 GPa, which is a bulk modulus of 153 GPa. Each 1% of volume changes a by 0.33%, b by 0.36% and c by 0.27%, and the angles too.", "The r²SCAN gap changes by +209 meV when squeezed and by −202 meV when stretched, so dE/d ln V is −10.28 eV and dE/dP is 67.2 meV per GPa.", "The least direct gap changes by +206 meV when squeezed and by −201 meV when stretched, so its dE/d ln V is −10.18 eV and its dE/dP is 66.5 meV per GPa."]}, "run_times": {"this_property": ["r²SCAN relaxation in a fixed cell, 7 runs (10 atoms, 300 k-points): from 7 s (2 steps) to 34 s (3 steps) on 16 vCPUs, summing to 93 s.", "r²SCAN single point with band energies, 3 runs (10 atoms, 4×4×4 k-mesh, bands at 73 k-points): 15 to 17 s each on 4 vCPUs (Intel Xeon), summing to 48 s.", "Together these used 28 vCPU-minutes."]}}